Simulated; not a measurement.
{"formula": "C10H10BaO8S2", "space_group": "C2/c", "property": "refractive index and optical absorption", "method": {"name": "r²SCAN+rVV10 by independent particles, moved to HSE06's gap, without excitons, local fields, phonons or spin–orbit coupling", "program": "dft", "known_error": "In our tests on 54 crystals with direct gaps over 1.2 eV, it missed the refractive index measured below the gap by 3% on average, while Abbe numbers were about a quarter too high, and absorption near the edge was often only half the measured."}, "notes": ["Local fields, which are strong in a molecule or a molecular ion, would lower the index most along its bonds, and can halve the birefringence, though they hardly changed a carbonate's.", "The onsets share the error of HSE06's gap. In our tests on 150 semiconductors to which it gave 1 to 4 eV, HSE06 missed the measured gap by 0.3 eV on average, and was up to about 1 eV too narrow in ionic ones.", "Coordinates of k are in the reciprocal axes of the conventional cell.", "The remaining notes are on the crystal's structure and ground state.", "The gap in r²SCAN+rVV10 is typically 20 to 30% too narrow, by our tests."], "structure": {"cell": {"a": 22.504, "b": 5.662, "c": 10.086, "beta": 92.76}, "sites": [["Ba", "4e", 0, 0.1536, 0.25], ["H", "8f", 0.0684, 0.1153, 0.5194], ["H", "8f", 0.0559, 0.3447, 0.5983], ["H", "8f", 0.1556, -0.0056, 0.0963], ["H", "8f", 0.1621, 0.3221, 0.3135], ["H", "8f", 0.2302, 0.2628, 0.702], ["C", "8f", 0.177, 0.3757, 0.9366], ["C", "8f", 0.1949, 0.4334, 0.3647], ["C", "8f", 0.2022, 0.0307, 0.0837], ["C", "8f", 0.2189, 0.2253, 0.0057], ["C", "8f", 0.2441, 0.1127, 0.6449], ["O", "8f", 0.0425, 0.1832, 0.5839], ["O", "8f", 0.0701, 0.4849, 0.8484], ["O", "8f", 0.0825, 0.3353, 0.0746], ["O", "8f", 0.0937, 0.0692, 0.8876], ["S", "8f", 0.0997, 0.3136, 0.9364]], "relaxed_in": "r²SCAN+rVV10", "starting_structure": "a measured one from the Crystallography Open Database"}, "values": {"refractive_index_at_long_wavelengths": 1.8, "electronic_permittivity": 3.23, "refractive_index_at_589_nm": 1.86, "refractive_index_at_589_nm_by_polarisation": {"at 5° from c": 1.75, "along b": 1.89, "nearly perpendicular to the bc plane": 1.92}, "birefringence_at_long_wavelengths": 0.131, "birefringence_at_589_nm": 0.162, "abbe_number": 17, "onset_of_direct_absorption_at_1_per_μm_eV": 3.79, "onset_above_band_gap_eV": 0.0, "onset_of_direct_absorption_at_10_per_μm_eV": 3.79, "direct_absorption_at_589_nm_per_μm": 0, "efficiency_of_an_ideal_solar_cell_0.5_μm_thick_by_direct_absorption_percent": 0.3}, "ground_state": {"method": "r²SCAN+rVV10", "program": "dft", "energy_above_hull_meV_per_atom": 160, "magnetic_order": "none"}, "notes_on_the_results": {"notes": ["Every transition is moved up by 0.69 eV, which makes the least direct gap 3.79 eV, as in HSE06. That is also its band gap.", "The transition across r²SCAN+rVV10's least direct gap, at the zone-boundary point k = (0.5, 0.5, −0.5), is weak: its Kane energy 2|p|²/m is 0.84 eV, as a mean over polarisations. Several states lie at each end, and the Kane energy is summed over those at one end. The first transition at that point whose mean Kane energy is 1 eV or more lies 0.92 eV higher. But absorption is strong just above that gap, so the transition across the least direct gap doesn't describe the edge.", "Some polarisation reaches 1 per μm at 3.79 eV, and at 3.95 eV all of them do, a spread of 0.16 eV. The first polarisation lies at 5° from a and the last along c, 83° apart.", "Up to 11 eV, the mean ε₂, smoothed by 0.1 eV, has 5 peaks, of which the lowest in energy and the most prominent are 1.7 at 3.9 eV, 4.8 at 5.0 eV, 2.1 at 5.9 eV and 2.0 at 7.1 eV."]}, "run_times": {"this_property": ["HSE06 single point with band energies (62 atoms, 10 k-points, bands at 4 k-points): 32 s on 16 vCPUs (AMD EPYC).", "r²SCAN+rVV10 single point with independent-particle optics (62 atoms, 30 k-points, 283 bands, k·p interpolation between the k-points): 60 s on 16 vCPUs (AMD EPYC).", "r²SCAN+rVV10 single point with independent-particle optics (62 atoms, 30 k-points, 1 k-point for the optics, 98 empty bands): 35 s on 16 vCPUs (AMD EPYC).", "Together these used 34 vCPU-minutes."]}}